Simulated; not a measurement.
{"series": "Core levels of the products of the adsorption of the compounds MCl3 on bare CoSi₂(111), ending in a Si–Co–Si trilayer", "what_changes": "the central atom M", "about": "These values are gathered from the members' own records, and the series may have further members that aren't given here. A pair of members is compared in the methods that have both. The methods disagree on it if two put it in opposite orders, each by more than any stated margin, and it's otherwise too close to tell if one is within that margin. Signs are counted likewise. A percentage is null where the mean size is within the margin. Agreement between methods doesn't show that they're right.", "quantities": [{"quantity": "shift of the named atom's line from the free molecule's, in eV", "methods_and_checks": ["Plane-wave PAW DFT in VASP 6.6.1, as the difference of total energies with and without a core hole, corrected on a surface for the hole's periodic images. Each functional takes the same structure, which r²SCAN+rVV10 in our DFT code relaxed, mostly from a learned potential's proposal. Each element's binding energies are tied to one measured line, so the functionals' agreement on their size shows little, and it's their changes between members that test them. The runs have a frozen core, and on our test molecules r²SCAN's 2p shifts of Al, Si, P and S were on average 6 to 7% larger than all-electron PySCF's, by up to 0.6 eV, and some metals' were off by as large a share or more. A small shift whose initial- and final-state parts nearly cancel can be off by a larger one. A member with unlike atoms of an element gives the sort that its note names. Unless the quantity names an element, that atom can be of another element from one member to the next, as the one that binds comes first. Outside metals each face has its own zero, its vacuum level, so a change of binding energy between faces includes that of their potentials, and spectra wouldn't show it as it stands. Members can differ in their site and coverage, and their own records have the known errors."], "members": [{"member": "BCl3", "note": "1s of B in BCl2, bonded to 2 Cl, and to Co of the surface; counted from free BCl3's B bonded to 3 Cl; its sort is unchecked against measurements", "r²SCAN": -4.13, "RPBE": -4.09, "PBEsol": -3.94}, {"member": "PCl3", "note": "2p3/2 of P, bonded to 3 Si and Co of the surface; counted from free PCl3's P bonded to 3 Cl; its sort is unchecked against measurements", "r²SCAN": -5.33, "RPBE": -5.26, "PBEsol": -5.13}, {"member": "InCl3", "note": "3d5/2 of In in Cl2In, bonded to 2 Cl, and to Co and 2 Si of the surface; counted from free InCl3's In bonded to 3 Cl; its sort is unchecked against measurements", "r²SCAN": -3.4, "RPBE": -3.44, "PBEsol": -3.41}], "agreement": {"margin": 0.1, "all methods": {"on_each_member's_sign": {"agree": 3, "disagree": 0}, "on_each_pair's_order": {"agree": 3, "disagree": 0}}, "RPBE against r²SCAN": {"on_each_member's_sign": {"agree": 3, "disagree": 0}, "on_each_pair's_order": {"agree": 3, "disagree": 0}, "mean_difference": 0.0233, "mean_absolute_difference_as_percent_of_the_mean_size": 1.2, "mean_absolute_difference_in_changes_between_members_as_percent_of_their_mean_size": 5.7}, "PBEsol against r²SCAN": {"on_each_member's_sign": {"agree": 3, "disagree": 0}, "on_each_pair's_order": {"agree": 3, "disagree": 0}, "mean_difference": 0.127, "mean_absolute_difference_as_percent_of_the_mean_size": 3.1, "mean_absolute_difference_in_changes_between_members_as_percent_of_their_mean_size": 10.9}}}, {"quantity": "Cl 2p3/2 binding energy from the Fermi level, in eV", "methods_and_checks": ["Plane-wave PAW DFT in VASP 6.6.1, as the difference of total energies with and without a core hole, corrected on a surface for the hole's periodic images. Each functional takes the same structure, which r²SCAN+rVV10 in our DFT code relaxed, mostly from a learned potential's proposal. Each element's binding energies are tied to one measured line, so the functionals' agreement on their size shows little, and it's their changes between members that test them. The runs have a frozen core, and on our test molecules r²SCAN's 2p shifts of Al, Si, P and S were on average 6 to 7% larger than all-electron PySCF's, by up to 0.6 eV, and some metals' were off by as large a share or more. A small shift whose initial- and final-state parts nearly cancel can be off by a larger one. A member with unlike atoms of an element gives the sort that its note names. Unless the quantity names an element, that atom can be of another element from one member to the next, as the one that binds comes first. Outside metals each face has its own zero, its vacuum level, so a change of binding energy between faces includes that of their potentials, and spectra wouldn't show it as it stands. Members can differ in their site and coverage, and their own records have the known errors."], "members": [{"member": "BCl3", "note": "2p3/2 of Cl, bonded to Si and Co of the surface; its sort is unchecked against measurements", "r²SCAN": 198.77, "RPBE": 198.79, "PBEsol": 198.85}, {"member": "PCl3", "note": "2p3/2 of Cl, bonded to Si and Co of the surface; its sort is unchecked against measurements", "r²SCAN": 199.14, "RPBE": 199.15, "PBEsol": 199.2}, {"member": "GaCl3", "note": "2p3/2 of Cl, bonded to Si and Co of the surface; its sort is unchecked against measurements", "r²SCAN": 198.78, "RPBE": 198.81, "PBEsol": 198.86}, {"member": "InCl3", "note": "2p3/2 of Cl, bonded to Si and Co of the surface; its sort is unchecked against measurements", "r²SCAN": 198.78, "RPBE": 198.81, "PBEsol": 198.85}], "agreement": {"margin": 0.1, "all methods": {"on_each_member's_sign": {"agree": 4, "disagree": 0}, "on_each_pair's_order": {"agree": 3, "disagree": 0, "too_close_to_tell": 3}}, "RPBE against r²SCAN": {"on_each_member's_sign": {"agree": 4, "disagree": 0}, "on_each_pair's_order": {"agree": 3, "disagree": 0, "too_close_to_tell": 3}, "mean_difference": 0.0225, "mean_absolute_difference_as_percent_of_the_mean_size": 0.0, "mean_absolute_difference_in_changes_between_members_as_percent_of_their_mean_size": 6.3}, "PBEsol against r²SCAN": {"on_each_member's_sign": {"agree": 4, "disagree": 0}, "on_each_pair's_order": {"agree": 3, "disagree": 0, "too_close_to_tell": 3}, "mean_difference": 0.0725, "mean_absolute_difference_as_percent_of_the_mean_size": 0.0, "mean_absolute_difference_in_changes_between_members_as_percent_of_their_mean_size": 6.3}}}, {"quantity": "shift from the substrate's own line, of a surface atom that the species has changed, in eV", "methods_and_checks": ["Plane-wave PAW DFT in VASP 6.6.1, as the difference of total energies with and without a core hole, corrected on a surface for the hole's periodic images. Each functional takes the same structure, which r²SCAN+rVV10 in our DFT code relaxed, mostly from a learned potential's proposal. Each element's binding energies are tied to one measured line, so the functionals' agreement on their size shows little, and it's their changes between members that test them. The runs have a frozen core, and on our test molecules r²SCAN's 2p shifts of Al, Si, P and S were on average 6 to 7% larger than all-electron PySCF's, by up to 0.6 eV, and some metals' were off by as large a share or more. A small shift whose initial- and final-state parts nearly cancel can be off by a larger one. A member with unlike atoms of an element gives the sort that its note names. Unless the quantity names an element, that atom can be of another element from one member to the next, as the one that binds comes first. Outside metals each face has its own zero, its vacuum level, so a change of binding energy between faces includes that of their potentials, and spectra wouldn't show it as it stands. Members can differ in their site and coverage, and their own records have the known errors."], "members": [{"member": "BCl3", "note": "2p3/2 of surface Co bonded to 7 Si, and to B of the species; its sort is unchecked against measurements", "r²SCAN": 0.31, "RPBE": 0.27, "PBEsol": 0.26}, {"member": "PCl3", "note": "2p3/2 of surface Si bonded to Co, and to 2 Cl and P of the species; its sort is unchecked against measurements", "r²SCAN": 1.33, "RPBE": 1.2, "PBEsol": 1.19}, {"member": "GaCl3", "note": "2p3/2 of surface Co bonded to 7 Si, and to Ga of the species; its sort is unchecked against measurements", "r²SCAN": -0.04, "RPBE": -0.06, "PBEsol": -0.05}, {"member": "InCl3", "note": "2p3/2 of surface Co bonded to 7 Si, and to Cl of the species; its sort is unchecked against measurements", "r²SCAN": -0.23, "RPBE": -0.25, "PBEsol": -0.23}], "agreement": {"margin": 0.1, "all methods": {"on_each_member's_sign": {"agree": 3, "disagree": 0, "too_close_to_tell": 1}, "on_each_pair's_order": {"agree": 6, "disagree": 0}}, "RPBE against r²SCAN": {"on_each_member's_sign": {"agree": 3, "disagree": 0, "too_close_to_tell": 1}, "on_each_pair's_order": {"agree": 6, "disagree": 0}, "mean_difference": -0.0525, "mean_absolute_difference_as_percent_of_the_mean_size": 11.0, "mean_absolute_difference_in_changes_between_members_as_percent_of_their_mean_size": 7.0}, "PBEsol against r²SCAN": {"on_each_member's_sign": {"agree": 3, "disagree": 0, "too_close_to_tell": 1}, "on_each_pair's_order": {"agree": 6, "disagree": 0}, "mean_difference": -0.05, "mean_absolute_difference_as_percent_of_the_mean_size": 10.5, "mean_absolute_difference_in_changes_between_members_as_percent_of_their_mean_size": 9.1}}}]}